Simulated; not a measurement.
{"formula": "Ca2Ag2Sn", "space_group": "P4/mbm", "property": "Mössbauer parameters", "of": {"nucleus": "119Sn"}, "method": {"name": "r²SCAN", "program": "dft", "known_error": "In our tests its isomer shifts missed 27 measured ones by 0.12 mm/s on average, and its splittings were typically a quarter off, and too large for tin(II)."}, "notes": ["The parameters are for atoms at rest. Velocities are for the γ ray of 23.87 keV. The splitting has the sign of eQVzz, for the excited level's tabulated quadrupole moment Q of −132 mb (Stone, IAEA, INDC(NDS)-0833, 2021).", "The isomer shift is against CaSnO₃ or SnO₂, from the density at the nucleus by a straight line that is fitted to the measured shifts of 27 sites. How well it ranks similar crystals hasn't been tested.", "Spin–orbit coupling is left out, which can move the gradients at and beside Sn. In our tests it moved some heavy elements' by next to nothing, and Bi's in Bi₂Se₃ by over half."], "caution": "The crystal's structure or ground state is in some doubt; see the notes after the results.", "values": {"sites": {"Sn": {"isomer_shift_mm_per_s": 2.04, "quadrupole_splitting_mm_per_s": -0.57, "Vzz_1e21_V_per_m2": 6.86, "asymmetry": 0, "Vzz_axis": "along c"}}}, "structure": {"cell": {"a": 7.799, "c": 4.096}, "sites": [["Ca", "4g", 0.1791, 0.6791, 0], ["Ag", "4h", 0.377, 0.877, 0.5], ["Sn", "2b", 0, 0, 0.5]], "relaxed_in": "r²SCAN", "starting_structure": "a calculated one from the Alexandria database"}, "ground_state": {"method": "r²SCAN", "program": "dft", "energy_above_hull_meV_per_atom": 82, "magnetic_order": "none"}, "notes_on_the_results": {"notes": ["At Sn, a coarser mesh of k-points changes the quadrupole splitting by 0.03 mm/s.", "By Löwdin's projections, Sn's valence shell holds 1.56 s and 3.31 p electrons, of which the p orbital along the axis of Vzz holds 1.00 electrons, and the two across it 1.15 each on average. These counts move charge from anions to cations, so they compare only between sites with like neighbours, and to about 0.03 electron. In our tests an imbalance of under 0.2 electron followed the gradient poorly. In a few test crystals an s electron was worth about +3.6 mm/s of shift, and a p electron −0.4.", "The remaining notes are on the crystal's structure and ground state.", "Another structure of this formula, one from OQMD in space group C2/c, lies 75 meV per atom below the crystal."]}, "run_times": {"this_property": ["r²SCAN single point with electric field gradients (10 atoms, 1,620 k-points): 23 s on 16 vCPUs (Intel Xeon).", "r²SCAN single point with electric field gradients (10 atoms, 704 k-points): 41 s on 4 vCPUs (Intel Xeon).", "r²SCAN single point (10 atoms, 350 k-points): 34 s on 4 vCPUs (Intel Xeon).", "Together these used 11 vCPU-minutes."]}}